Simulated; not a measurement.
{"formula": "Ti2NbP", "space_group": "Cmcm", "property": "surface energy and work function", "of": {"face": "(0 0 1)", "terminations": ["NbP, with Ti at 1.56 Å beneath it as cut", "Ti, with Ti at 0.72 Å beneath it as cut"]}, "method": {"name": "r²SCAN on a slab", "program": "dft", "known_error": "In our r²SCAN tests, work functions were 0.2 eV too low on average and up to 0.7 (37 faces of 16 crystals), and five elements' mean surface energies within 21% of measurement; compounds' are untested."}, "notes": ["The surface stress is rough: in our test on one face of a metal, it went from 0.8 to 1.9 N/m with the mesh and the thickness.", "The cut breaks 30.8 Ti–Nb (2.95 to 3.30 Å), 18.5 Ti–P (2.49 to 2.56 Å) and 6.2 Ti–Ti (3.12 Å) bonds per nm², for the two new faces together.", "The slab's two sides differ, so its energy and stress are their means, and any pair of numbers is in the order of the terminations.", "The slab is bare and stoichiometric. A learned potential (PET-OMat) chose its cut and starting positions, from which r²SCAN relaxed it, with its middle held. A reconstruction may have been missed, and no other thickness was tried."], "structure": {"cell": {"a": 3.434, "b": 9.461, "c": 7.663}, "sites": [["Ti", "8f", 0, 0.1396, 0.0468], ["Nb", "4c", 0, 0.4471, 0.25], ["P", "4c", 0, 0.7352, 0.25]], "relaxed_in": "r²SCAN", "starting_structure": "a guess, made by putting other elements into another crystal's structure, and relaxing or resizing it with learned potentials", "slab": {"atoms": 16, "thickness_A": 15.3, "surface_cell": {"a": 3.43, "b": 5.03, "gamma": 70.1}}}, "values": {"mean_surface_energy_J_per_m2": 2.55, "work_function_eV": [4.17, 3.83], "mean_tensile_surface_stress_averaged_over_directions_N_per_m": 2.0, "outer_atoms_move_out_from_slab_middle_A": [{"Nb": -0.25, "P": 0.04}, {"Ti": -0.08}]}, "ground_state": {"method": "r²SCAN", "program": "dft", "energy_above_hull_meV_per_atom": 0, "magnetic_order": "none"}, "notes_on_the_results": {"notes": ["Another cut of this face gives 2.67 J/m², as the mean of its two sides."]}, "run_times": {"this_property": ["The learned potential PET-OMat, first guess at the structure, which DFT may not use (8 atoms): 8 s on 4 vCPUs (Intel Xeon).", "The learned potential PET-OMat, screening and relaxations of candidate slabs, 3 runs (at most 112 atoms): from 31 s (1 face) to 2.4 min (13 faces) on 16 vCPUs, summing to 3.5 min.", "r²SCAN relaxation in a fixed cell, 4 runs (cell with vacuum): from 49 s (16 atoms, 121 k-points, 6 steps) to 3.4 min (32 atoms, 44 k-points, 8 steps) on 16 vCPUs (Intel Xeon), summing to 6.2 min.", "r²SCAN single point, 8 runs: from 21 s (8 atoms, 2,304 k-points) to 2.9 min (32 atoms, 96 k-points, cell with vacuum) on 16 vCPUs (Intel Xeon), summing to 8.7 min.", "Together these used 4.9 vCPU-hours.", "These runs were for 4 cuts of its faces together."]}}